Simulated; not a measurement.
{"material": "amorphous SiO₂/largely crystalline HfO₂ with an oxide layer of 50% Mg and 50% Y", "family": "dipole layers between amorphous silica and largely crystalline hafnia", "design": {"dopant": "Mg", "codopant": "Y", "share": 50}, "added_cations_1e14_per_cm2": {"Mg": 3.63, "Y": 3.63}, "method": "Learned potentials made this structure. NEP89 quenched the two films, and PET-MAD relaxed them, and then, with every mass set to 25 u, melted the middle of the stack at 5000 K, held it at 3200 K for 4.5 ps, cooled it to 1400 K in 9 ps and then to 100 K, and relaxed it. r²SCAN at 500 eV (PAW, Γ point, dipole correction) then relaxed it for up to 12 steps, towards 0.12 eV/Å. Atoms tagged 0 stayed where the potentials put them, and those tagged 2 moved as one body. The undoped stacks' and crystalline oxides' values were calculated beforehand in the DFT code, with the same PAW files. A threshold shift is the vacuum step of a blank, which is the same stack with a layer of HfO₂, less this stack's.", "check_against_measurements": "This method missed its check: for six elements, differences between mean shifts were 0.32 V off, where 0.25 was allowed and predicting no change gives 0.44. That supports a large change's direction, and not its size. The other quantities are unchecked. Measured with Y alone, in other stacks: −0.14 V for 0.1 nm of its oxide, and −0.22 V for 0.7 nm (Zheng et al., IEEE Transactions on Electron Devices, 2022).", "limits": "There is no silicon channel, gate metal or fixed charge, and the layer was put at the interface by hand. The potentials have no explicit long-range electrostatics. PET-MAD's energies favour large dipoles more than r²SCAN's do, so it probably exaggerates differences between layers. The slab's free faces can set its gap. The melt's height is fixed by an assumed volume for each oxide, which the added thickness mostly repeats.", "note": "This is one small glass. Its step scatters from glass to glass by 0.6 to 1.2 V, depending on the layer, so only the mean of many is a prediction. A state's shares are as the DFT code divides it among the atoms, and another division would give other shares.", "zero_of_the_shifts": "The blank only adds HfO₂ to HfO₂, which should shift nothing, yet its vacuum step lies 0.26 ± 0.05 V from that of the stack with no layer, for an unknown cause. So the zero of these shifts is unsure by about that much, and those from the blank were mostly more negative than the measured ones.", "threshold_shift_of_all_cells_V": {"mean": -0.422, "standard_error": 0.072, "cells": 128, "mean_from_the_stack_with_no_layer": -0.158}, "r2SCAN": {"vacuum_step_hafnia_less_silica_eV": -0.125, "slab_gap_eV": 3.653, "highest_filled_state_shares": {"O": 0.95, "Si": 0.0, "Hf": 0.03, "Y": 0.01, "Mg": 0.01}, "lowest_empty_state_shares": {"O": 0.61, "Si": 0.38, "Hf": 0.0, "Y": 0.0, "Mg": 0.0}, "threshold_shift_V": -1.733, "largest_force_left_eV_per_angstrom": 0.085, "dopants": {"Mg": {"effective_coordination_number": 4.48, "oxygen_bond_angstrom": 2.029, "share_of_its_oxygens_on_Si": 0.33, "share_of_its_oxygens_on_Hf": 0.6}, "Y": {"effective_coordination_number": 5.67, "oxygen_bond_angstrom": 2.283, "share_of_its_oxygens_on_Si": 0.45, "share_of_its_oxygens_on_Hf": 0.6}}, "Si_O_Si_bridges": 43, "oxygens_on_one_Si": 9, "O_O_bonds": 0}, "structure_from_the_learned_potentials": {"cell_angstrom": [10.5, 10.5, 29.0], "elements": "O O Si O Si O O O O O Si Si O O O O O O O Si O O Si O O O O O Si O O O O Si O Si O Si O O Si O O O Si O O O Si O Si Si Si Si Si O O O O O O O O O Si Si Si Si O Si O Si Hf O O O Hf Hf O O O O O O Hf Hf O O O O O O O O O O O O O O O Hf Hf O O Hf Hf O O Hf Hf O O O Hf O O Hf Hf Hf O Hf O O O O O Hf O O Hf Hf O Hf O O O O Hf Hf O O Hf Hf O O Y O Mg O O Y Y O Mg Y O Mg O O Mg O", "tags": "000100110111100000111011001101010000010101100100101111111100111110000000112212212121222121111221222222112111122221221122112121122211211112121112111111111111111111", "positions_angstrom": [[3.497, 2.172, 6.444], [4.709, 10.22, 8.771], [0.591, 2.062, 8.806], [7.557, 2.675, 9.408], [2.102, 1.363, 6.454], [1.678, 7.81, 5.347], [0.564, 2.076, 10.464], [3.684, 3.329, 11.958], [9.574, 1.588, 8.463], [8.405, 0.54, 10.741], [6.373, 3.673, 9.615], [0.161, 5.61, 12.06], [5.868, 4.163, 11.016], [1.025, 2.388, 5.789], [9.637, 4.157, 6.537], [4.038, 8.484, 5.999], [7.383, 0.137, 8.414], [5.687, 0.768, 6.604], [4.807, 7.898, 10.964], [4.416, 4.723, 11.688], [0.05, 6.027, 10.44], [10.448, 8.305, 9.08], [4.659, 0.95, 9.82], [9.073, 5.798, 12.528], [1.365, 6.654, 7.727], [8.922, 6.267, 8.158], [8.272, 7.298, 10.408], [2.356, 7.8, 9.989], [2.509, 8.99, 6.105], [9.251, 8.428, 12.613], [2.26, 10.498, 5.579], [3.386, 1.043, 10.756], [4.19, 7.248, 8.375], [8.236, 1.189, 9.282], [9.948, 6.637, 5.812], [6.011, 10.142, 7.746], [7.526, 5.428, 6.118], [3.82, 7.115, 9.958], [5.747, 3.474, 6.519], [4.799, 8.218, 13.693], [4.978, 2.168, 7.059], [1.153, 6.529, 12.963], [0.539, 4.035, 12.173], [4.911, 2.234, 8.702], [9.001, 5.64, 6.666], [6.846, 7.073, 12.566], [5.216, 6.1, 6.479], [1.629, 1.094, 8.003], [0.521, 2.415, 12.109], [0.963, 3.523, 8.166], [5.646, 8.192, 12.319], [9.566, 6.956, 9.499], [7.095, 0.48, 11.728], [3.387, 1.767, 12.27], [8.425, 7.243, 12.044], [3.777, 5.559, 10.43], [4.527, 5.61, 13.001], [1.851, 1.715, 12.715], [6.573, 4.87, 8.572], [2.074, 9.091, 7.657], [6.495, 9.519, 12.027], [5.934, 1.155, 10.75], [9.939, 1.868, 13.216], [7.31, 1.331, 13.011], [9.867, 1.115, 14.708], [6.244, 4.941, 6.965], [4.938, 7.596, 7.007], [1.471, 7.997, 8.652], [6.199, 8.6, 7.279], [1.042, 6.544, 6.128], [1.518, 5.007, 5.844], [0.704, 3.779, 6.564], [9.78, 9.398, 19.445], [8.506, 1.482, 15.622], [6.327, 6.521, 21.838], [9.827, 3.998, 21.648], [6.271, 3.812, 19.591], [8.077, 5.406, 22.13], [8.073, 9.285, 23.584], [4.697, 2.583, 19.2], [6.327, 3.997, 21.646], [3.609, 2.328, 16.483], [2.827, 6.52, 21.84], [0.276, 7.51, 15.674], [4.576, 5.407, 22.13], [1.075, 0.158, 22.116], [8.08, 6.846, 23.65], [5.98, 3.803, 14.878], [9.826, 1.278, 21.83], [2.713, 7.182, 16.802], [5.204, 10.365, 15.839], [2.947, 10.239, 17.607], [7.97, 2.752, 19.322], [4.574, 9.286, 23.588], [4.577, 6.845, 23.653], [1.067, 4.857, 19.856], [6.324, 9.249, 21.635], [4.575, 4.032, 23.599], [9.827, 6.524, 21.828], [4.574, 1.59, 23.645], [9.827, 9.252, 21.633], [6.327, 7.996, 23.221], [4.196, 6.535, 18.065], [4.531, 10.332, 19.74], [2.827, 9.247, 21.634], [7.635, 6.558, 18.055], [9.67, 4.15, 19.357], [1.96, 2.367, 18.73], [9.513, 5.676, 17.965], [1.075, 5.406, 22.129], [9.827, 7.994, 23.215], [1.077, 4.032, 23.601], [1.076, 1.59, 23.647], [4.613, 5.159, 20.035], [2.827, 7.995, 23.221], [2.826, 1.273, 21.829], [1.203, 4.729, 16.243], [4.703, 0.869, 17.783], [9.826, 2.74, 23.228], [6.326, 2.739, 23.227], [3.329, 4.655, 17.831], [1.43, 2.885, 16.886], [8.075, 4.032, 23.603], [7.317, 7.166, 16.145], [2.825, 3.996, 21.645], [5.811, 7.781, 18.234], [6.249, 2.316, 17.098], [4.575, 0.157, 22.114], [1.072, 6.845, 23.65], [6.326, 1.273, 21.832], [4.91, 3.871, 16.586], [2.926, 3.787, 19.595], [8.076, 1.59, 23.649], [2.708, 9.362, 19.434], [1.047, 10.338, 20.063], [7.931, 5.246, 19.947], [3.207, 7.496, 19.408], [1.075, 9.285, 23.587], [0.805, 6.493, 17.183], [8.076, 0.16, 22.115], [6.655, 10.463, 17.913], [8.206, 0.104, 19.993], [8.248, 1.36, 17.821], [2.826, 2.739, 23.224], [10.074, 10.03, 14.697], [4.322, 1.056, 13.354], [6.293, 5.925, 14.509], [9.695, 10.476, 17.735], [6.363, 8.927, 16.629], [8.273, 8.071, 19.129], [2.234, 8.948, 14.549], [1.024, 9.627, 16.402], [2.872, 6.85, 14.522], [0.702, 1.536, 15.624], [3.914, 9.923, 14.405], [6.313, 1.622, 14.809], [0.746, 8.312, 18.363], [6.545, 9.306, 19.589], [4.632, 5.864, 15.859], [10.002, 2.869, 17.842], [0.215, 8.369, 13.824], [6.148, 5.008, 17.913]]}, "structure_after_r2SCAN": {"cell_angstrom": [10.5, 10.5, 29.0], "elements": "O O Si O Si O O O O O Si Si O O O O O O O Si O O Si O O O O O Si O O O O Si O Si O Si O O Si O O O Si O O O Si O Si Si Si Si Si O O O O O O O O O Si Si Si Si O Si O Si Hf O O O Hf Hf O O O O O O Hf Hf O O O O O O O O O O O O O O O Hf Hf O O Hf Hf O O Hf Hf O O O Hf O O Hf Hf Hf O Hf O O O O O Hf O O Hf Hf O Hf O O O O Hf Hf O O Hf Hf O O Y O Mg O O Y Y O Mg Y O Mg O O Mg O", "tags": "000100110111100000111011001101010000010101100100101111111100111110000000112212212121222121111221222222112111122221221122112121122211211112121112111111111111111111", "positions_angstrom": [[3.497, 2.172, 6.444], [4.709, 10.22, 8.771], [0.591, 2.062, 8.806], [7.55, 2.673, 9.399], [2.102, 1.363, 6.454], [1.678, 7.81, 5.347], [0.562, 2.109, 10.435], [3.561, 3.362, 11.87], [9.574, 1.588, 8.463], [8.422, 0.524, 10.72], [6.337, 3.641, 9.583], [0.14, 5.644, 11.994], [5.803, 4.119, 10.979], [1.025, 2.388, 5.789], [9.637, 4.157, 6.537], [4.038, 8.484, 5.999], [7.383, 0.137, 8.414], [5.687, 0.768, 6.604], [4.773, 7.852, 10.91], [4.349, 4.721, 11.603], [0.029, 6.021, 10.375], [10.448, 8.305, 9.08], [4.656, 0.942, 9.82], [9.053, 5.815, 12.458], [1.365, 6.654, 7.727], [8.922, 6.267, 8.158], [8.22, 7.28, 10.335], [2.339, 7.794, 9.989], [2.509, 8.99, 6.105], [9.19, 8.464, 12.455], [2.26, 10.498, 5.579], [3.339, 1.062, 10.68], [4.19, 7.248, 8.375], [8.236, 1.189, 9.282], [9.948, 6.637, 5.812], [6.011, 10.142, 7.746], [7.526, 5.428, 6.118], [3.784, 7.08, 9.927], [5.747, 3.474, 6.519], [4.778, 8.276, 13.603], [4.978, 2.168, 7.059], [1.113, 6.604, 12.842], [0.573, 4.093, 12.109], [4.911, 2.234, 8.702], [9.001, 5.64, 6.666], [6.81, 7.055, 12.486], [5.216, 6.1, 6.479], [1.629, 1.094, 8.003], [0.482, 2.482, 12.055], [0.963, 3.523, 8.166], [5.618, 8.176, 12.239], [9.55, 6.971, 9.478], [7.102, 0.418, 11.678], [3.299, 1.8, 12.184], [8.379, 7.241, 11.965], [3.723, 5.508, 10.31], [4.452, 5.671, 12.861], [1.778, 1.723, 12.669], [6.573, 4.87, 8.572], [2.074, 9.091, 7.657], [6.482, 9.455, 11.834], [5.934, 1.156, 10.735], [9.813, 2.015, 13.071], [7.317, 1.172, 13.008], [9.705, 1.222, 14.536], [6.244, 4.941, 6.965], [4.938, 7.596, 7.007], [1.471, 7.997, 8.652], [6.199, 8.6, 7.279], [1.042, 6.544, 6.128], [1.518, 5.007, 5.844], [0.704, 3.779, 6.564], [9.662, 9.525, 19.154], [8.375, 1.607, 15.458], [6.169, 6.696, 21.516], [9.669, 4.173, 21.326], [6.138, 3.936, 19.293], [7.919, 5.58, 21.808], [7.915, 9.459, 23.262], [4.547, 2.734, 18.9], [6.169, 4.171, 21.324], [3.458, 2.417, 16.192], [2.669, 6.695, 21.518], [0.116, 7.662, 15.471], [4.418, 5.581, 21.808], [0.917, 0.333, 21.794], [7.922, 7.02, 23.328], [5.831, 3.85, 14.65], [9.668, 1.452, 21.508], [2.58, 7.276, 16.558], [5.063, 10.451, 15.634], [2.799, 10.345, 17.314], [7.845, 2.914, 19.063], [4.416, 9.46, 23.266], [4.419, 7.02, 23.331], [0.926, 5.017, 19.515], [6.166, 9.424, 21.313], [4.417, 4.206, 23.277], [9.669, 6.698, 21.506], [4.416, 1.765, 23.323], [9.669, 9.426, 21.311], [6.169, 8.17, 22.899], [4.077, 6.629, 17.83], [4.373, 10.484, 19.441], [2.669, 9.421, 21.312], [7.501, 6.686, 17.832], [9.533, 4.3, 19.057], [1.827, 2.47, 18.447], [9.366, 5.813, 17.67], [0.917, 5.581, 21.807], [9.669, 8.168, 22.893], [0.919, 4.207, 23.279], [0.918, 1.764, 23.325], [4.463, 5.313, 19.7], [2.669, 8.169, 22.899], [2.668, 1.447, 21.507], [1.06, 4.866, 15.946], [4.546, 0.958, 17.536], [9.668, 2.914, 22.906], [6.168, 2.913, 22.905], [3.151, 4.756, 17.535], [1.294, 3.024, 16.611], [7.917, 4.206, 23.281], [7.22, 7.276, 15.907], [2.667, 4.171, 21.323], [5.68, 7.892, 17.968], [6.1, 2.42, 16.887], [4.417, 0.331, 21.792], [0.914, 7.019, 23.328], [6.168, 1.448, 21.51], [4.746, 3.948, 16.353], [2.776, 3.896, 19.299], [7.918, 1.764, 23.327], [2.537, 9.49, 19.142], [0.892, 10.515, 19.75], [7.768, 5.406, 19.64], [3.104, 7.648, 19.128], [0.917, 9.459, 23.265], [0.668, 6.608, 16.931], [7.918, 0.334, 21.793], [6.524, 10.557, 17.644], [8.083, 0.287, 19.651], [8.111, 1.448, 17.639], [2.668, 2.913, 22.902], [9.939, 10.148, 14.45], [4.286, 1.094, 13.206], [6.242, 5.957, 14.397], [9.579, 10.584, 17.45], [6.245, 9.018, 16.363], [8.134, 8.208, 18.885], [2.123, 9.026, 14.295], [0.882, 9.752, 16.157], [2.807, 6.915, 14.35], [0.567, 1.634, 15.41], [3.8, 9.974, 14.232], [6.176, 1.69, 14.66], [0.645, 8.436, 18.134], [6.416, 9.421, 19.297], [4.516, 5.948, 15.646], [9.891, 3.014, 17.582], [0.179, 8.488, 13.619], [6.028, 5.122, 17.618]]}, "run_times": ["melt and quench of 2 cells with the learned potential PET-MAD, 64 runs (162 atoms): 3,751 to 5,517 s each on 4 vCPUs (AMD EPYC).", "r²SCAN relaxation, 128 runs (162 atoms): 134 to 1,151 s each on 16 vCPUs (AMD EPYC, Intel Xeon).", "HSE06 single point, 4 runs (162 atoms): 426 to 586 s each on 16 vCPUs (AMD EPYC)."]}